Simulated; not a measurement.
{"formula": "C18H18O4", "space_group": "P-1", "property": "band gap", "method": {"name": "HSE06, without phonons or spin–orbit coupling, but for the values that name the coupling", "program": "dft", "known_error": ""}, "notes": ["HSE06's band edges were sought on its k-mesh, at points where the ground state's bands lie at or near their edges, and where its own levels pointed to a narrower gap. So a place that symmetry doesn't fix is usually taken from those bands, and is only rough.", "Coordinates of k are in the reciprocal axes of the conventional cell."], "values": {"band_gap_eV": 3.9, "gap_type": "indirect", "valence_top_at": "near k = (0.51, 0.24, −0.26)", "conduction_bottom_at": "near k = (−0.1, 0.16, 0.41)", "least_direct_gap_eV": 4.03, "least_direct_gap_at": "near k = (0.41, −0.27, 0.32)", "band_gap_with_spin_orbit_eV": 3.9}, "structure": {"cell": {"a": 4.322, "b": 7.912, "c": 10.866, "alpha": 74.58, "beta": 86.18, "gamma": 81.06}, "sites": [["C", "2i", 0.054, 0.2783, 0.2021], ["C", "2i", 0.0496, 0.5707, 0.3006], ["C", "2i", 0.1017, 0.5706, 0.6336], ["C", "2i", 0.0986, 0.719, 0.6803], ["C", "2i", 0.2034, 0.4168, 0.135], ["C", "2i", 0.2052, 0.5634, 0.1846], ["C", "2i", 0.2486, 0.8687, 0.6075], ["C", "2i", 0.3953, 0.8391, 0.1616], ["C", "2i", 0.4171, 0.0413, 0.9369], ["H", "2i", 0.0518, 0.1646, 0.1648], ["H", "2i", 0.0415, 0.6855, 0.3378], ["H", "2i", 0.1626, 0.9065, 0.1795], ["H", "2i", 0.2249, 0.5659, 0.5439], ["H", "2i", 0.1923, 0.1181, 0.9541], ["H", "2i", 0.3219, 0.4146, 0.0444], ["H", "2i", 0.3738, 0.8522, 0.5181], ["H", "2i", 0.3666, 0.9377, 0.8949], ["H", "2i", 0.5157, 0.7914, 0.2523], ["O", "2i", 0.2409, 1.007, 0.6389], ["O", "2i", 0.3621, 0.6909, 0.1128]], "relaxed_in": "r²SCAN+rVV10", "starting_structure": "a measured one from the Crystallography Open Database"}, "ground_state": {"method": "r²SCAN+rVV10", "program": "dft", "energy_above_hull_meV_per_atom": 203, "band_gap_eV": 3.11, "magnetic_order": "none"}, "notes_on_the_results": {"notes": ["Spin–orbit coupling doesn't change the gap in r²SCAN on this structure, and so is taken not to change HSE06's.", "The remaining notes are on the crystal's structure and ground state.", "Its volume ends 6% smaller than in the measured structure from which it began. The calculation leaves out thermal and zero-point expansion."]}, "run_times": {"this_property": ["HSE06 single point with band energies (40 atoms, 24 k-points, bands at 8 k-points): 26 s on 16 vCPUs (Intel Xeon).", "r²SCAN single point, 2 runs (40 atoms): 7 s (30 k-points) and 19 s (135 k-points) on 16 vCPUs (Intel Xeon).", "r²SCAN single point with band energies, 3 runs (40 atoms, 30 k-points): from 7 s (bands at 15 k-points) to 31 s (bands at 112 k-points) on 16 vCPUs (Intel Xeon), summing to 47 s.", "r²SCAN+SOC single point with band energies (40 atoms, 30 k-points, with a search for the band edges over many further k-points): 33 s on 16 vCPUs (Intel Xeon).", "Together these used 35 vCPU-minutes.", "Of these, the runs added for a study of the band edges with spin–orbit coupling (methods run: r²SCAN, r²SCAN+SOC) used 28 vCPU-minutes.", "A calculation may also rest on runs that weren't added for it."]}}